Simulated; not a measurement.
{"formula": "KNaSmTaO5", "space_group": "P4/nmm", "property": "Bader charges", "method": {"name": "r²SCAN, with Bader's analysis of the density", "program": "our DFT code", "known_error": "In our tests on ten compounds of lanthanides with 4f in the core, our DFT code's charge on the lanthanide was 0.03 to 0.08 e higher than VASP's, and no other element's differed by more."}, "notes": ["Sites are numbered by element in the order of the structure's list, and are given only where an element's atoms differ by 0.05 e or more.", "A Bader charge is not an oxidation state: in a salt it's usually smaller, and in an alloy it also counts how the atoms share the space.", "Our own script averages the atoms' charges, and gives any maximum of the density on a bond between two like atoms of a non-metal or metalloid to those atoms.", "The values leave out spin–orbit coupling.", "The remaining notes are on the crystal's structure and ground state.", "Sm is calculated as trivalent, with its 4f electrons held in the core, so their moment and levels are left out. Its PAW file is pslibrary's, regenerated with an added f projector that was set by agreement with VASP.", "Sm's empty 4f level may really lie below the conduction band, and narrow the gap.", "The gap in r²SCAN is usually too narrow, unless a real 4f level lies inside it.", "The ground state's values with spin–orbit coupling are our DFT code's without it, plus the changes that VASP finds in r²SCAN, since our DFT code can't add it with our PAW files that hold 4f electrons in the core."], "structure": {"origin_choice": 2, "cell": {"a": 5.691, "c": 8.226}, "sites": [["K", "2a", 0.75, 0.25, 0], ["Na", "2c", 0.25, 0.25, 0.2411], ["Sm", "2b", 0.75, 0.25, 0.5], ["Ta", "2c", 0.25, 0.25, 0.7407], ["O", "2c", 0.25, 0.25, 0.9649], ["O", "8j", 0.0187, 0.0187, 0.6693]], "relaxed_in": "r²SCAN", "starting_structure": "a calculated one from the Materials Project"}, "values": {"mean_charges_e": {"K": 0.85, "Na": 0.87, "Sm": 2.24, "Ta": 2.83, "O": -1.36}, "charges_of_unlike_sites_e": {"O1": -1.3, "O2": -1.37}, "mean_basin_volumes_Å3": {"K": 19.9, "Na": 8.0, "Sm": 15.0, "Ta": 10.4, "O": 16.0}}, "ground_state": {"method": "r²SCAN", "program": "our DFT code", "energy_above_hull_meV_per_atom": 0, "magnetic_order_without_4f_moments": "none"}, "run_times": {"this_property": ["Our DFT code, r²SCAN single point with Bader charges (18 atoms, 150 k-points): 23 s on 4 vCPUs (AMD EPYC)."]}}